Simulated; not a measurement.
{"formula": "Rb2HfI5Br", "space_group": "I4mm", "property": "electric field gradients and quadrupole couplings", "method": {"name": "r²SCAN+rVV10", "program": "dft", "known_error": "In our tests on 74 crystals, 83 quadrupole couplings of various elements lay typically 10% from the measured ones, and within 25% four times in five, though small ones can be far off."}, "notes": ["The gradients are for atoms at rest. Vzz is the tensor's principal value of largest size. A coupling is the size of eQVzz/h, for the isotope's tabulated quadrupole moment Q (Stone, IAEA, INDC(NDS)-0833, 2021). A site's number counts its element's sites in the structure's order.", "Spin–orbit coupling is left out, which can move the gradients at and beside Hf and I. In our tests it moved some heavy elements' by next to nothing, and Bi's in Bi₂Se₃ by over half.", "The remaining notes are on the crystal's structure and ground state.", "The gap of a halide in r²SCAN+rVV10 is typically 25 to 35% too narrow, by our tests.", "With spin–orbit coupling a gap in r²SCAN+rVV10 is usually too narrow, so it needn't be nearer the real one than the gap without."], "values": {"sites": {"Rb": {"Vzz_1e21_V_per_m2": 0.51, "asymmetry": 0.13, "isotope": "87Rb", "quadrupole_coupling_size_MHz": 1.66, "highest_NQR_line_MHz": 0.832}, "Hf": {"Vzz_1e21_V_per_m2": -7.68, "asymmetry": 0.0, "isotope": "177Hf", "quadrupole_coupling_size_MHz": 625, "highest_NQR_line_MHz": 134}, "I1": {"Vzz_1e21_V_per_m2": 19.8, "asymmetry": 0.0, "isotope": "127I", "quadrupole_coupling_size_MHz": 329, "highest_NQR_line_MHz": 98.8}, "I2": {"Vzz_1e21_V_per_m2": 20.8, "asymmetry": 0.13, "isotope": "127I", "quadrupole_coupling_size_MHz": 345, "highest_NQR_line_MHz": 103}, "Br": {"Vzz_1e21_V_per_m2": 11.6, "asymmetry": 0.0, "Vzz_axis": "along c (towards a neighbouring Hf)", "isotope": "79Br", "quadrupole_coupling_size_MHz": 86.4, "highest_NQR_line_MHz": 43.2}}}, "structure": {"cell": {"a": 8.13, "c": 11.049}, "sites": [["Rb", "4b", 0, 0.5, 0], ["Hf", "2a", 0, 0, 0.245], ["I", "2a", 0, 0, 0.5012], ["I", "8c", 0.2475, 0.2475, 0.2501], ["Br", "2a", 0, 0, 0.0115]], "relaxed_in": "r²SCAN+rVV10", "starting_structure": "a calculated one from the Alexandria database"}, "ground_state": {"method": "r²SCAN+rVV10", "program": "dft", "energy_above_hull_meV_per_atom": 12, "magnetic_order": "none"}, "notes_on_the_results": {"notes": ["By Löwdin's projections, Br's p orbital along the axis of Vzz holds 1.73 electrons, and the two across it 1.85 each on average. These counts move charge from anions to cations, so they compare only between sites with like neighbours, and to about 0.03 electron. In our tests an imbalance of under 0.2 electron followed the gradient poorly."]}, "run_times": {"this_property": ["r²SCAN+rVV10 single point with electric field gradients (9 atoms, 5×5×5 k-mesh): 36 s on 4 vCPUs (Intel Xeon).", "r²SCAN+rVV10 single point (9 atoms, 5×5×5 k-mesh): 54 s on 4 vCPUs (Intel Xeon).", "Together these used 6.0 vCPU-minutes."]}}